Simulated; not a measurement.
{"formula": "Zr2N2Se", "space_group": "P6_3/mmc", "property": "lattice thermal conductivity", "of": {"temperature_K": 600}, "method": {"name": "the phonons' Boltzmann equation with three-phonon, four-phonon and isotope scattering, and wave-like tunnelling between branches, on forces from r²SCAN", "program": "The DFT code, phono3py 4.13 and FourPhonon 1.3, with our own scripts for the force constants", "known_error": "In our test of r²SCAN near 300 K on 44 crystals that are bonded in three dimensions, it lay typically 13% above single crystals' measured values and 50% above polycrystals', and one in ten was off by a factor of 2."}, "notes": ["The crystal is taken as perfectly ordered, and any mixing of its elements on one kind of site, as in a solid solution, would usually lower the conductivity, and greatly if their masses differ widely.", "The conductivity is a mean over directions, for the perfect lattice as it is at 0 K, whether or not that survives to this temperature.", "The force constants were fitted to the forces in 68 randomly displaced supercells, with Born charges found by perturbation theory with r²SCAN.", "The strongest bonds set the cubic forces' share, which says little of a loosely held atom.", "The carriers' medians are weighted by the heat that each mode carries, and that of the free path needn't be the product of the other two. These medians follow whichever modes still carry the heat, so more scattering can raise them.", "Branches are counted from the lowest at each wavevector.", "The phonons' mesh has 1,125 wavevectors, and a listed mode's share of the heat is that of all its equivalent wavevectors together. The modes nearest Γ also stand for the longer waves that the mesh misses, so their shares, and those of the lowest frequencies, depend on the mesh.", "Tunnelling between branches is in the conductivity, and is left out of the shares of the heat and of the medians.", "The grains' walls are taken to scatter every phonon. The values by axis within one grain have the bulk crystal's tunnelling.", "Wavevectors q are in the reciprocal axes of the conventional cell."], "caution": "The crystal's structure or ground state is in some doubt; see the notes after the results.", "values": {"conductivity_W_per_m_K": 8.7, "conductivity_by_axis_W_per_m_K": {"a": 10, "b": 10, "c": 6.0}, "isotopically_pure_conductivity_W_per_m_K": 9.1, "conductivity_in_100_nm_grains_W_per_m_K": 6.7, "conductivity_by_axis_within_one_100_nm_grain_W_per_m_K": {"a": 7.8, "b": 7.8, "c": 4.5}, "frequency_below_which_heat_is_carried_in_100_nm_grains_cm-1": {"50%": 117, "90%": 222}, "percent_of_heat_by_the_lowest_three_branches_in_100_nm_grains": 45, "lattice_thermal_diffusivity_mm2_per_s": 3.4, "isochoric_heat_capacity_MJ_per_m3_K": 2.54, "heat_carriers": {"median_free_path_nm": 20, "median_speed_km_per_s": 3.1, "median_lifetime_ps": 5.9, "percent_of_heat_capacity_that_carries_half_the_heat": 3.1}, "frequency_below_which_heat_is_carried_cm-1": {"50%": 103, "90%": 205}, "percent_of_heat_by_frequency_cm-1": {"0 to 50": 16, "50 to 100": 30, "100 to 150": 33, "150 to 200": 10, "200 to 250": 5, "250 to 300": 2, "over 300": 4}, "percent_of_heat_by_branch": {"1": 19, "2": 15, "3": 17, "4": 11, "5": 10, "6": 4, "7 to 30": 24}, "modes_that_carry_the_most_heat": [{"branch": 3, "at": "q = (1/15, 0, 0)", "equivalent_wavevectors": 6, "frequency_cm-1": 45, "speed_km_per_s": 6.3, "lifetime_ps": 33, "percent_of_heat": 4.5}, {"branch": 3, "at": "q = (1/15, 0, 1/5)", "equivalent_wavevectors": 12, "frequency_cm-1": 55, "speed_km_per_s": 6.2, "lifetime_ps": 13, "percent_of_heat": 2.6}, {"branch": 2, "at": "q = (1/15, 0, 1/5)", "equivalent_wavevectors": 12, "frequency_cm-1": 32, "speed_km_per_s": 3.6, "lifetime_ps": 30, "percent_of_heat": 2.1}, {"branch": 1, "at": "q = (1/15, 0, 0)", "equivalent_wavevectors": 6, "frequency_cm-1": 22, "speed_km_per_s": 3.1, "lifetime_ps": 65, "percent_of_heat": 2.1}, {"branch": 4, "at": "q = (1/15, 1/15, 1/5)", "equivalent_wavevectors": 12, "frequency_cm-1": 83, "speed_km_per_s": 5.9, "lifetime_ps": 9.4, "percent_of_heat": 1.4}, {"branch": 5, "at": "q = (2/15, 1/15, 1/5)", "equivalent_wavevectors": 24, "frequency_cm-1": 117, "speed_km_per_s": 5.2, "lifetime_ps": 5.6, "percent_of_heat": 1.2}, {"branch": 3, "at": "q = (1/15, 1/15, 0)", "equivalent_wavevectors": 6, "frequency_cm-1": 77, "speed_km_per_s": 6.0, "lifetime_ps": 14, "percent_of_heat": 1.1}, {"branch": 3, "at": "q = (0, 0, 1/5)", "equivalent_wavevectors": 2, "frequency_cm-1": 32, "speed_km_per_s": 6.4, "lifetime_ps": 34, "percent_of_heat": 1.1}], "heat_capacity_weighted_anharmonic_linewidth_percent_of_frequency": 2.1, "cubic_forces_at_classical_thermal_displacements_percent_of_harmonic": 18, "four_phonon_percent_of_heat_carrying_phonons_scattering": 9, "tunnelling_percent_of_conductivity": 2}, "structure": {"cell": {"a": 3.653, "c": 13.259}, "sites": [["Zr", "4f", "1/3", "2/3", 0.0982], ["N", "4f", "1/3", "2/3", 0.5658], ["Se", "2b", 0, 0, 0.25]], "relaxed_in": "r²SCAN", "starting_structure": "a calculated one from the Materials Project"}, "ground_state": {"method": "r²SCAN", "program": "dft", "energy_above_hull_meV_per_atom": 0, "magnetic_order": "none"}, "notes_on_the_results": {"notes": ["The conductivity would be 13% higher without four-phonon scattering, and 5% lower in the relaxation-time approximation.", "Our own correction for the longest sound waves, which phono3py's mesh samples poorly, gives 7% of the conductivity.", "Tunnelling isn't calculated again for the mean values without four-phonon scattering, with one isotope of each element and in grains, but is held at 0.21 W/(m K).", "By the fitted force constants, the lowest optical mode at Γ is 72 cm⁻¹, moving the atoms mostly perpendicular to c, with 88% of its kinetic energy on Zr and 12% on N; and the lowest mode of the waves that double the cell, at A, is 44 cm⁻¹, moving the atoms mostly perpendicular to c, with 69% of its kinetic energy on Zr and 22% on Se.", "A separate calculation of its harmonic spectrum, by frozen waves, found no imaginary mode at its own wavevectors.", "The remaining notes are on the crystal's structure and ground state.", "Learned potentials relaxed some other structures of this formula and put them higher, and DFT didn't calculate them, so one may still be lower.", "At its size, the gap in r²SCAN is typically 20 to 40% too narrow, by our tests, and can be under half the real one."]}, "run_times": {"this_property": ["Drawing of randomly displaced supercells: 1 s on 4 vCPUs (AMD EPYC).", "r²SCAN single point, 58 runs: from 12 s (50 atoms, 10 k-points) to 28 s (50 atoms, 24 k-points) on 16 vCPUs (AMD EPYC), summing to 16 min.", "r²SCAN single point, 14 runs (30 atoms): from 27 s to 46 s (both of those: 18 k-points) on 4 vCPUs, summing to 8.2 min.", "r²SCAN DFPT permittivity and Born charges with their ground state (10 atoms, 128 k-points, further k-points of its own for the field's response): 12 s on 16 vCPUs (AMD EPYC).", "phono3py and FourPhonon, phonon Boltzmann transport with three-phonon scattering and randomly sampled four-phonon processes, after a fit of force constants to given forces (10 atoms, 1,125 three-phonon q-points): 3.2 min on 16 vCPUs (AMD EPYC).", "Together these used 5.6 vCPU-hours."]}}